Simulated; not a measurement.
{"formula": "Tl2GeCl4F2", "space_group": "C2/m", "property": "refractive index and optical absorption", "method": {"name": "r²SCAN+rVV10 by independent particles, moved to HSE06's gap, without excitons, local fields, phonons or spin–orbit coupling", "program": "dft", "known_error": "In our tests on 54 crystals with direct gaps over 1.2 eV, it missed the refractive index measured below the gap by 3% on average, while Abbe numbers were about a quarter too high, and absorption near the edge was often only half the measured."}, "notes": ["If p, d or f levels of Tl form a band edge, spin–orbit coupling mixes them, which can brighten a weak or forbidden transition, though not one that parity forbids, and can shrink the spread between polarisations.", "The onsets rest on HSE06's gap, which is too narrow in such halides, and leave out excitons, which lower a real edge and so take back part of that error. In our tests on five, that gap lay from 1.5 eV under the measured edge of absorption to 0.3 above it.", "If this is a halide perovskite, its gap with the coupling is far too narrow: in our tests by 0.5 eV with germanium, and in static cubic cells by 1.1 to 2.1 with tin and 1.5 with lead.", "The remaining notes are on the crystal's structure and ground state.", "Without spin–orbit coupling, the gap in r²SCAN+rVV10 of a halide of Tl or Pb is typically about 10% too narrow."], "caution": "The crystal's structure or ground state is in some doubt; see the notes after the results.", "values": {"refractive_index_at_long_wavelengths": 1.94, "electronic_permittivity": 3.77, "refractive_index_at_589_nm": 1.99, "refractive_index_at_589_nm_by_polarisation": {"at 48° from c": 1.92, "along b": 2.0, "at 37° from a": 2.05}, "birefringence_at_long_wavelengths": 0.119, "birefringence_at_589_nm": 0.133, "abbe_number": 29, "onset_of_direct_absorption_at_1_per_μm_eV": 4.7, "onset_above_band_gap_eV": 0.57, "onset_of_direct_absorption_at_10_per_μm_eV": 4.79, "direct_absorption_at_589_nm_per_μm": 0, "efficiency_of_an_ideal_solar_cell_0.5_μm_thick_by_direct_absorption_percent": 0.0}, "structure": {"cell": {"a": 10.954, "b": 6.754, "c": 5.504, "beta": 100.85}, "sites": [["Tl", "4i", 0.3302, 0, 0.6866], ["Ge", "2a", 0, 0, 0], ["Cl", "8j", 0.0954, 0.243, 0.8083], ["F", "4i", 0.1304, 0, 0.2522]], "relaxed_in": "r²SCAN+rVV10", "starting_structure": "a calculated one from the Alexandria database"}, "ground_state": {"method": "r²SCAN+rVV10", "program": "dft", "energy_above_hull_meV_per_atom": 35, "magnetic_order": "none"}, "notes_on_the_results": {"notes": ["Every transition is moved up by 0.90 eV, which makes the least direct gap 4.59 eV, as in HSE06. The band gap in HSE06 is 4.13 eV, and without phonons nothing is absorbed between the two.", "The transition across r²SCAN+rVV10's least direct gap, at Γ, is forbidden or nearly so: its Kane energy 2|p|²/m is under 0.01 eV. The first transition at that point whose mean Kane energy is 1 eV or more lies 1.71 eV higher.", "Some polarisation reaches 1 per μm at 4.68 eV, and at 4.77 eV all of them do, a spread of 0.09 eV. The first polarisation lies at 5° from c and the last at 23° from a, 83° apart.", "Up to 12 eV, the mean ε₂, smoothed by 0.1 eV, has peaks of 1.8 at 5.0 eV and 6.3 at 7.3 eV.", "Spin–orbit coupling, which is left out, narrows the band gap by 0.06 eV, but hardly changes the least direct one.", "The remaining notes are on the crystal's structure and ground state.", "The crystal's relaxation moved far from the starting structure."]}, "run_times": {"this_property": ["HSE06 single point with band energies (9 atoms, 36 k-points, bands at 5 k-points): 10 s on 16 vCPUs (Intel Xeon).", "r²SCAN+rVV10 single point with independent-particle optics (9 atoms, 80 k-points, 79 bands, k·p interpolation between the k-points): 43 s on 4 vCPUs (Intel Xeon).", "r²SCAN+rVV10 single point with independent-particle optics (9 atoms, 80 k-points, 1 k-point for the optics, 20 empty bands): 27 s on 4 vCPUs (Intel Xeon).", "Together these used 7.3 vCPU-minutes."]}}